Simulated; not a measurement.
{"formula": "Y8PtCu2", "space_group": "C2/m", "property": "magnetic ground state among collinear orders", "method": {"name": "r²SCAN", "program": "dft", "known_error": "On metals with no moment on V to Ni or in an f shell in our tests, it told rightly whether a magnet has a net moment or is an antiferromagnet in 4 of 7, gave moments to 7 of 18 that have no magnetic order, and made weak magnets' moments several times too large. Its competing phases and elements may have used any of our builds. Put on one zero, their energies agreed within 0.13 meV per atom in nine of ten, but about one magnetic run in fifty ended in another state."}, "notes": ["The moments are spins alone, and a site's is that within a sphere whose radius is about 0.4 of its atom's shortest bond.", "A label such as Y1 counts that element's sites, in the structure's order.", "The values with spin–orbit coupling rest on a further run, with no atom moved and the spins started along c. All the others leave it out."], "caution": "Some of these results are doubtful; see the notes after them.", "structure": {"cell": {"a": 17.489, "b": 5.111, "c": 6.691, "beta": 105.69}, "sites": [["Y", "4i", 0.0893, 0, 0.4411], ["Y", "4i", 0.1686, 0, 0.9787], ["Y", "4i", 0.2986, 0, 0.6649], ["Y", "4i", 0.4645, 0, 0.2087], ["Pt", "2a", 0, 0, 0], ["Cu", "4i", 0.3137, 0, 0.2691]], "relaxed_in": "r²SCAN", "starting_structure": "a calculated one from the Alexandria database"}, "values": {"magnetic_order": "ferromagnetic", "kind_of_order_is_decided_in_this_method": false, "net_moment_μB_per_formula_unit": 0.61, "magnetisation_T": 0.025, "site_moments_μB": {"Y1": 0.09, "Y4": 0.04}, "spin_polarisation_at_fermi_level_percent": -4, "with_spin_orbit": {"net_spin_moment_μB_per_formula_unit": 0.59}, "without_it_on_the_same_k_points": {"net_spin_moment_μB_per_formula_unit": 0.59}, "list_of_orders": [{"order": "parallel spins", "energy_meV_per_magnetic_atom": 0}, {"order": "no moments", "energy_meV_per_magnetic_atom": 3.9}]}, "ground_state": {"method": "r²SCAN", "program": "dft", "energy_above_hull_meV_per_atom": 48}, "notes_on_the_results": {"notes": ["By their coarse meshes of k-points, the list's energies can be several meV off.", "The polarisation is averaged over about 0.1 eV, and is negative since it favours the minority spin.", "The magnetic order is undecided, since the lowest states are too close to rank with confidence. One of them has no moments, and the values are for another. DFT often gives a metal weak moments that the real one lacks, so this one's may not be real.", "No state is clearly lower than this one, of those found from seven collinear starts. The list's distances and energies, per magnetic atom, are from rougher runs with fewer k-points, on the structure relaxed from parallel spins. With the full k-points, and relaxed only where that promised a gain, the best other state lies 3.1 meV per magnetic atom higher. One rougher run, whose opposed spins are slight within the atomic spheres, ended 1.2 meV per magnetic atom below parallel spins, and isn't counted among the other states. The atoms that count as magnetic here are 1/4 of the Y."]}}